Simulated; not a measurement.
{"formula": "Mg6Ir2Au", "space_group": "P-3m1", "property": "orbital make-up of the electronic states", "method": {"name": "r²SCAN, with Löwdin's projections of the states", "program": "our DFT code", "known_error": "In our tests on 61 crystals, our DFT code and VASP agreed within 0.05 eV on a centre and 1 point on a share nine times in ten, but another choice of orbitals often changes a share by 10 to 60% of itself, and typically moves a centre by 0.1 eV, or by 0.3 for an early metal's d and 0.7 for a metal's p."}, "notes": ["Our DFT code projects the states on free atoms' orbitals, made orthogonal by Löwdin's method, and our own script averages over energy, so counts and shares are approximate.", "A shell's centre is the mean energy of the middle 80% of its filled states, over all its element's atoms, and its marks are the means around their 10% and 90% points. Its count includes its share of the bonds, so a formally empty shell has one too.", "Energies are from the Fermi level, and states are counted down to −12 eV. A shell may have gaps between its marks, so its centre is a mean and needn't be a level. Weight in a distant band can pull a mark far out, and the centre too.", "Densities of states are of both spins, and are converged to about 5%, except beside narrow peaks and in dips. Those at the Fermi level are averaged over about 0.1 eV, so beside a steep edge they take in its tail.", "These states are calculated without spin–orbit coupling, which would split Au 5d and Ir 5d."], "caution": "Some of these results are doubtful; see the notes after them.", "structure": {"cell": {"a": 4.547, "c": 8.496}, "sites": [["Mg", "2c", 0, 0, 0.306], ["Mg", "2d", "1/3", "2/3", 0.0964], ["Mg", "2d", "1/3", "2/3", 0.4356], ["Ir", "2d", "1/3", "2/3", 0.7557], ["Au", "1a", 0, 0, 0]], "relaxed_in": "r²SCAN", "starting_structure": "a calculated one from the Alexandria database"}, "values": {"filled_shells": {"Ir 5d": {"electrons_per_atom": 8.8, "centre_eV": -2.29, "lower_mark_eV": -3.6, "upper_mark_eV": -1.3}, "Au 5d": {"electrons_per_atom": 9.8, "centre_eV": -5.52, "lower_mark_eV": -6.0, "upper_mark_eV": -4.2}}, "states_at_the_fermi_level_per_eV_per_atom": 0.4, "mean_states_per_eV_per_atom_in_ranges_from_the_fermi_level": {"−1.5 to 0 eV": 0.31, "−0.3 to 0 eV": 0.3, "0 to 0.3 eV": 0.41, "0 to 1.5 eV": 0.32}, "shares_at_the_fermi_level_percent": {"Ir 5d": 35, "Au 5d": 2, "the rest": 63}, "states_at_the_fermi_level_per_eV_per_atom_of_its_element": {"Ir 5d": 0.63, "Au 5d": 0.071}}, "ground_state": {"method": "r²SCAN", "program": "our DFT code", "energy_above_hull_meV_per_atom": 59, "magnetic_order": "none"}, "notes_on_the_results": {"notes": ["Within 1.5 eV of the Fermi level the density of states, per eV and atom and averaged over about 0.1 eV, is highest (0.45) at the lower end of that range. Within 1.5 eV of the Fermi level it is lowest (0.23) at +1.15 eV.", "The rest of the states lies in shells that aren't named, such as most elements' outer s, or in no orbital, as between the atoms. At the Fermi level it is so large that the named shells are a poor description. Most metals' empty p shells aren't projected on, so their neighbours' counts and shares take in part of that weight."]}, "run_times": {"this_property": ["Our DFT code, r²SCAN single point with density of states (9 atoms, 405 k-points, 2,312-point k-mesh for the density of states): 11 s on 16 vCPUs (AMD EPYC)."]}}